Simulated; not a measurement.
{"series": "Permittivity and gap: perovskite PbTiO₃, as a (hkl) film at −2% biaxial strain", "what_changes": "the film's plane", "about": "These values are gathered from the members' own records, and the series may have further members that aren't given here. A pair of members is compared in the methods that have both. The methods disagree on it if two put it in opposite orders, each by more than any stated margin, and it's otherwise too close to tell if one is within that margin. Signs are counted likewise. A percentage is null where the mean size is within the margin. Agreement between methods doesn't show that they're right.", "quantities": [{"quantity": "1000 over the static permittivity normal to the film", "methods_and_checks": ["DFT in VASP at 0 K, in small ordered cells, from structures that the learned potential PET-MAD proposed. Each functional has its own relaxations. A ferroelectric cell's permittivity is that of one frozen domain. So a dopant or strain that makes it more polar can lower it here, and yet raise it at room temperature, by bringing the Curie point nearer. No such permittivity has a check against measurements. Of the checks against measurements that bear on such cells, r²SCAN+rVV10 passed 2 and missed 3, as the members' records say."], "members": [{"member": "(001)", "note": "By formal charges, its ions' shifts give a polarisation in µC/cm² of 55.8 in r²SCAN+rVV10, 54.2 in PBEsol and 53.9 in the LDA. Its own record lists a doubt.", "r²SCAN+rVV10": 37.9, "PBEsol": 35.5, "LDA": 33.2}, {"member": "(110)", "note": "By formal charges, its ions' shifts give a polarisation in µC/cm² of 48.6 in r²SCAN+rVV10, 49 in PBEsol and 43 in the LDA. Its own record lists a doubt.", "r²SCAN+rVV10": 15.4, "PBEsol": 14.4, "LDA": 23.0}, {"member": "(111)", "note": "By formal charges, its ions' shifts give a polarisation in µC/cm² of 44.2 in r²SCAN+rVV10, 44.6 in PBEsol and 40 in the LDA. Its own record lists a doubt.", "r²SCAN+rVV10": 13.6, "PBEsol": 10.6, "LDA": 20.2}], "agreement": {"margin": 0.5, "all methods": {"on_each_member's_sign": {"agree": 3, "disagree": 0}, "on_each_pair's_order": {"agree": 3, "disagree": 0}}, "PBEsol against r²SCAN+rVV10": {"on_each_member's_sign": {"agree": 3, "disagree": 0}, "on_each_pair's_order": {"agree": 3, "disagree": 0}, "mean_difference": -2.13, "mean_absolute_difference_as_percent_of_the_mean_size": 9.6, "mean_absolute_difference_in_changes_between_members_as_percent_of_their_mean_size": 8.2}, "LDA against r²SCAN+rVV10": {"on_each_member's_sign": {"agree": 3, "disagree": 0}, "on_each_pair's_order": {"agree": 3, "disagree": 0}, "mean_difference": 3.17, "mean_absolute_difference_as_percent_of_the_mean_size": 28.3, "mean_absolute_difference_in_changes_between_members_as_percent_of_their_mean_size": 50.6}}}, {"quantity": "1000 over the mean static permittivity", "methods_and_checks": ["DFT in VASP at 0 K, in small ordered cells, from structures that the learned potential PET-MAD proposed. Each functional has its own relaxations. A ferroelectric cell's permittivity is that of one frozen domain. So a dopant or strain that makes it more polar can lower it here, and yet raise it at room temperature, by bringing the Curie point nearer. No such permittivity has a check against measurements. Of the checks against measurements that bear on such cells, r²SCAN+rVV10 passed 2 and missed 3, as the members' records say."], "members": [{"member": "(001)", "note": "By formal charges, its ions' shifts give a polarisation in µC/cm² of 55.8 in r²SCAN+rVV10, 54.2 in PBEsol and 53.9 in the LDA. Its own record lists a doubt.", "r²SCAN+rVV10": 9.8, "PBEsol": 7.7, "LDA": 10.0}, {"member": "(110)", "note": "By formal charges, its ions' shifts give a polarisation in µC/cm² of 48.6 in r²SCAN+rVV10, 49 in PBEsol and 43 in the LDA. Its own record lists a doubt.", "r²SCAN+rVV10": 7.2, "PBEsol": 6.2, "LDA": 6.7}, {"member": "(111)", "note": "By formal charges, its ions' shifts give a polarisation in µC/cm² of 44.2 in r²SCAN+rVV10, 44.6 in PBEsol and 40 in the LDA. Its own record lists a doubt.", "r²SCAN+rVV10": 5.6, "PBEsol": 5.4, "LDA": 5.5}], "agreement": {"margin": 0.3, "all methods": {"on_each_member's_sign": {"agree": 3, "disagree": 0}, "on_each_pair's_order": {"agree": 3, "disagree": 0}}, "PBEsol against r²SCAN+rVV10": {"on_each_member's_sign": {"agree": 3, "disagree": 0}, "on_each_pair's_order": {"agree": 3, "disagree": 0}, "mean_difference": -1.1, "mean_absolute_difference_as_percent_of_the_mean_size": 14.6, "mean_absolute_difference_in_changes_between_members_as_percent_of_their_mean_size": 45.2}, "LDA against r²SCAN+rVV10": {"on_each_member's_sign": {"agree": 3, "disagree": 0}, "on_each_pair's_order": {"agree": 3, "disagree": 0}, "mean_difference": -0.133, "mean_absolute_difference_as_percent_of_the_mean_size": 3.5, "mean_absolute_difference_in_changes_between_members_as_percent_of_their_mean_size": 16.7}}}, {"quantity": "the permittivity between fields of ±1 MV/cm normal to the film", "methods_and_checks": ["DFT in VASP at 0 K, in small ordered cells, from structures that the learned potential PET-MAD proposed. Each functional has its own relaxations. Of the checks against measurements that bear on such cells, r²SCAN+rVV10 passed none and missed 1, as the members' records say."], "members": [{"member": "(001)", "note": "Its own record lists a doubt.", "r²SCAN+rVV10": 26.3, "PBEsol": 28.1, "LDA": 30.1}, {"member": "(110)", "note": "Its own record lists a doubt.", "r²SCAN+rVV10": 67.7, "PBEsol": 72.4, "LDA": 44.3}, {"member": "(111)", "note": "Its own record lists a doubt.", "r²SCAN+rVV10": 83.2, "PBEsol": 108.0, "LDA": 50.6}], "agreement": {"margin": 1.5, "all methods": {"on_each_member's_sign": {"agree": 3, "disagree": 0}, "on_each_pair's_order": {"agree": 3, "disagree": 0}}, "PBEsol against r²SCAN+rVV10": {"on_each_member's_sign": {"agree": 3, "disagree": 0}, "on_each_pair's_order": {"agree": 3, "disagree": 0}, "mean_difference": 10.4, "mean_absolute_difference_as_percent_of_the_mean_size": 17.7, "mean_absolute_difference_in_changes_between_members_as_percent_of_their_mean_size": 40.4}, "LDA against r²SCAN+rVV10": {"on_each_member's_sign": {"agree": 3, "disagree": 0}, "on_each_pair's_order": {"agree": 3, "disagree": 0}, "mean_difference": -17.4, "mean_absolute_difference_as_percent_of_the_mean_size": 33.7, "mean_absolute_difference_in_changes_between_members_as_percent_of_their_mean_size": 64.0}}}, {"quantity": "the gap, in eV", "methods_and_checks": ["DFT in VASP at 0 K, in small ordered cells, from structures that the learned potential PET-MAD proposed. Each functional has its own relaxations, but for the hybrids and any G₀W₀, which are on the r²SCAN+rVV10 structures. Of the checks against measurements that bear on such cells, HSE06 passed 1 and missed none, as the members' records say."], "members": [{"member": "(001)", "note": "Its own record lists a doubt.", "r²SCAN+rVV10": 2.05, "PBEsol": 1.69, "LDA": 1.53, "HSE06": 2.95, "dielectric-dependent hybrid": 2.8}, {"member": "(110)", "note": "Its own record lists a doubt.", "r²SCAN+rVV10": 2.04, "PBEsol": 1.68, "LDA": 1.66, "HSE06": 2.93, "dielectric-dependent hybrid": 2.76}, {"member": "(111)", "note": "Its own record lists a doubt.", "r²SCAN+rVV10": 2.19, "PBEsol": 1.88, "LDA": 1.83, "HSE06": 3.06, "dielectric-dependent hybrid": 2.88}], "agreement": {"margin": 0.02, "all methods": {"on_each_member's_sign": {"agree": 3, "disagree": 0}, "on_each_pair's_order": {"agree": 2, "disagree": 1}}, "PBEsol against r²SCAN+rVV10": {"on_each_member's_sign": {"agree": 3, "disagree": 0}, "on_each_pair's_order": {"agree": 2, "disagree": 0, "too_close_to_tell": 1}, "mean_difference": -0.343, "mean_absolute_difference_as_percent_of_the_mean_size": 16.4, "mean_absolute_difference_in_changes_between_members_as_percent_of_their_mean_size": 33.3}, "LDA against r²SCAN+rVV10": {"on_each_member's_sign": {"agree": 3, "disagree": 0}, "on_each_pair's_order": {"agree": 2, "disagree": 0, "too_close_to_tell": 1}, "mean_difference": -0.42, "mean_absolute_difference_as_percent_of_the_mean_size": 20.1, "mean_absolute_difference_in_changes_between_members_as_percent_of_their_mean_size": 106.7}, "HSE06 against r²SCAN+rVV10": {"on_each_member's_sign": {"agree": 3, "disagree": 0}, "on_each_pair's_order": {"agree": 2, "disagree": 0, "too_close_to_tell": 1}, "mean_difference": 0.887, "mean_absolute_difference_as_percent_of_the_mean_size": 42.4, "mean_absolute_difference_in_changes_between_members_as_percent_of_their_mean_size": 20.0}, "dielectric-dependent hybrid against r²SCAN+rVV10": {"on_each_member's_sign": {"agree": 3, "disagree": 0}, "on_each_pair's_order": {"agree": 2, "disagree": 0, "too_close_to_tell": 1}, "mean_difference": 0.72, "mean_absolute_difference_as_percent_of_the_mean_size": 34.4, "mean_absolute_difference_in_changes_between_members_as_percent_of_their_mean_size": 40.0}}}]}